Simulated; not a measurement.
{"formula": "AcOBr", "space_group": "P4/nmm", "property": "orbital make-up of the electronic states", "method": {"name": "r²SCAN, with Löwdin's projections of the states", "program": "our DFT code", "known_error": "In our tests on 61 crystals, our DFT code and VASP agreed within 0.05 eV on a centre and 1 point on a share nine times in ten, but another choice of orbitals often changes a share by 10 to 60% of itself, and typically moves a centre by 0.1 eV, or by 0.3 for an early metal's d and 0.7 for a metal's p."}, "notes": ["Our DFT code projects the states on free atoms' orbitals, made orthogonal by Löwdin's method, and our own script averages over energy, so counts and shares are approximate.", "A shell's centre is the mean energy of the middle 80% of its filled states, over all its element's atoms, and its marks are the means around their 10% and 90% points. Its count includes its share of the bonds, so a formally empty shell has one too.", "What a shell has below the lowest energy that is counted, as in the 2s bands of N, O and F, is left out, so its count can be short.", "Energies are from the valence-band top, and states are counted down to −12 eV. A shell may have gaps between its marks, so its centre is a mean and needn't be a level. Weight in a distant band can pull a mark far out, and the centre too.", "The shares of the highest filled and the lowest empty state are means over any states that are degenerate with them. Those within 0.3 eV can differ, since a flatter band nearby can outweigh that state.", "The rest of the states lies in shells that aren't named, such as most elements' outer s, or in no orbital, as between the atoms. Most metals' empty p shells aren't projected on, so their neighbours' counts and shares take in part of that weight.", "The d shell of Ac is wide enough to take in part of the neighbours' states, so its weight in the filled states can be too high.", "The f shell of Ac is empty in the free atom, so its count is mixed in from other states, and its weight in the filled states depends much on the projection.", "r²SCAN puts the empty f levels of Ac too low, so their share of the lowest empty states can be too high.", "These states are calculated without spin–orbit coupling, which would split Br 4p.", "The remaining notes are on the crystal's structure and ground state.", "The gap in r²SCAN is typically 20 to 30% too narrow, by our tests.", "With spin–orbit coupling a gap in r²SCAN is usually too narrow, so it needn't be nearer the real one than the gap without."], "structure": {"origin_choice": 2, "cell": {"a": 4.307, "c": 7.602}, "sites": [["Ac", "2c", 0.25, 0.25, 0.1642], ["O", "2a", 0.75, 0.25, 0], ["Br", "2c", 0.25, 0.25, 0.6363]], "relaxed_in": "r²SCAN", "starting_structure": "a measured one from the Crystallography Open Database"}, "values": {"filled_shells": {"Ac 6d": {"electrons_per_atom": 1.2, "centre_eV": -1.76, "lower_mark_eV": -2.8, "upper_mark_eV": -0.8}, "Ac 5f": {"electrons_per_atom": 0.4, "centre_eV": -1.19, "lower_mark_eV": -2.6, "upper_mark_eV": -0.4}, "O 2p": {"electrons_per_atom": 4.7, "centre_eV": -1.08, "lower_mark_eV": -2.1, "upper_mark_eV": -0.3}, "Br 4p": {"electrons_per_atom": 5.3, "centre_eV": -1.54, "lower_mark_eV": -2.7, "upper_mark_eV": -0.5}}, "shares_within_0.3_eV_of_the_valence_band_top_percent": {"O 2p": 58, "Br 4p": 34, "Ac 5f": 4, "Ac 6d": 1, "the rest": 3}, "shares_within_0.3_eV_of_the_conduction_band_bottom_percent": {"Ac 6d": 59, "Ac 5f": 26, "Br 4p": 1, "the rest": 14}, "shares_of_the_highest_filled_state_percent": {"Br 4p": 49, "O 2p": 46, "Ac 5f": 1, "Ac 6d": 1, "the rest": 3}, "shares_of_the_lowest_empty_state_percent": {"Ac 6d": 61, "Ac 5f": 25, "the rest": 14}}, "ground_state": {"method": "r²SCAN", "program": "our DFT code", "energy_above_hull_meV_per_atom": 0, "magnetic_order": "none"}, "run_times": {"this_property": ["Our DFT code, r²SCAN single point with density of states (6 atoms, 144 k-points, 1,352-point k-mesh for the density of states): 26 s on 4 vCPUs (AMD EPYC)."]}}